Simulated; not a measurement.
{"material": "amorphous SiO₂ on GaSb", "family": "amorphous insulators on silicon, germanium and other cubic channels", "design": {"channel": "GaSb", "host": "Si", "guest": null, "share": 0.4, "nitrogen": 0}, "what": "one periodic stack of amorphous SiO₂ and GaSb(001), with two interfaces", "formula": "Ga48O128Sb40Si58", "method": "A stack is periodic, with two abrupt interfaces on GaSb(001), and has no native oxide, interlayer, hydrogen or fixed charge. Both of the channel's faces end in Ga. The insulator has just enough extra anions to take the electrons of the faces' cut bonds. The insulator was melted and quenched between the faces by the learned potential PET-MAD, with every mass set to 25 u, under restraints that keep the channel whole, its back bonds free of anions, the anions apart and the film unpolarised. Then r²SCAN relaxed it for up to about eight steps at one k-point, with the channel's inner planes held, and lined up the two sides by the potentials at their atoms. The insulator's edges are medians over 6 cells of the glass alone, which PET-MAD quenched and r²SCAN relaxed. They are from PBE0 with 1/ε∞ of exact exchange, in one snapshot of PET-MAD's zero-point and 300 K vibrations. The channel's edges are HSE06's at r²SCAN's lattice, with the valence edge raised as spin–orbit coupling raises r²SCAN's. The code is our DFT code, but for the channel's lattice and spin–orbit shift and the glass's ε∞, which are VASP's.", "check_against_measurements": {"summary": "This method failed its check, against internal photoemission from one group on 12 channels and photoemission from seven groups on silicon. Between channels, a change in the insulator's conduction edge over the channel's valence edge was 0.68 eV off (root mean square), where 0.5 was allowed and predicting no change gives 0.70. A change of insulator was 0.69 eV off for electrons, against 0.64, and 0.87 for holes, against 0.92. Without silica, both were about twice as far off as predicting no change. Against internal photoemission, the conduction edges of insulators other than silica lay 0.5 eV too low on silicon, on average, and 0.5 eV too high on germanium. Barriers for holes were 0.7 eV too high on average, and Al₂O₃'s and HfO₂'s on silicon 0.9 to 2.3 eV too high. Nine of the alloy channels weren't compared, SiGe among them. The channel's gap, which the barrier for electrons subtracts, is unchecked, as are the density, the permittivity and the bonds.", "properties": {}}, "caveats": ["The potential feels no long-range field, and it sets where the ions near the interface end up, and so the interface's dipole. Melting eight pairs again in r²SCAN moved their mean barriers by up to 0.7 eV, and the standard errors leave that out.", "A stack has a gap if r²SCAN gives it over 0.3 eV at its one k-point. The others are averaged in, and the mean is unsound if they are the majority.", "By our own rule, a cell is partly crystallised if its cations' strongest Bragg peak is over half a perfect crystal's. Glassy ones have 0.15 to 0.4 of it, and some lie between.", "The hybrid's gaps of these glasses can miss those of real films by about 2 eV either way. Silica's is 9.9 eV against a measured 8.9 (Afanas'ev and Stesmans, 2000)."], "this_stack": {"electron_barrier_ev": 4.222, "hole_barrier_ev": 5.092, "r2scan_gap_at_one_k_point_ev": 0.741}, "mean_of_all_stacks": {"electron_barrier_ev": 3.884, "hole_barrier_ev": 5.429, "percent_with_a_gap": 70.0}, "partly_crystallised": false, "strongest_bragg_peak_of_the_cations": 0.205, "mean_atom_of_the_channel_faces": {"bonds_to_insulator_anions": 1.75, "bonds_to_insulator_cations": 0.125, "bonds_along_the_face": 0.125, "share_with_under_four_bonds": 0.188}, "largest_force_left_ev_angstrom": 0.181, "quench_ps": 13.8, "structure_from_learned_potential": {"lattice_angstrom": [[12.272, 0.0, 0.0], [0.0, 12.272, 0.0], [0.0, 0.0, 35.109]], "sites_fractional": [["Ga", 0.9788, 0.9801, 0.4246], ["Ga", 0.2168, 0.2045, 0.4452], ["Ga", 0.9861, 0.5085, 0.4295], ["Ga", 0.2564, 0.7069, 0.4516], ["Ga", 0.5132, 0.0245, 0.4319], ["Ga", 0.6993, 0.2209, 0.4392], ["Ga", 0.514, 0.4881, 0.4327], ["Ga", 0.758, 0.7845, 0.4461], ["Sb", 0.1207, 0.3676, 0.3964], ["Sb", 0.3654, 0.1325, 0.3924], ["Sb", 0.1331, 0.8526, 0.3973], ["Sb", 0.3717, 0.6127, 0.3966], ["Sb", 0.6293, 0.3659, 0.3884], ["Sb", 0.8626, 0.1331, 0.3932], ["Sb", 0.6205, 0.8714, 0.3946], ["Sb", 0.8582, 0.6409, 0.3939], ["Ga", 0.9962, 0.2485, 0.35], ["Ga", 0.2448, 0.9923, 0.3516], ["Ga", 0.9998, 0.7499, 0.3501], ["Ga", 0.2437, 0.4921, 0.3507], ["Ga", 0.4946, 0.2474, 0.3475], ["Ga", 0.7464, 0.9982, 0.3506], ["Ga", 0.4977, 0.7449, 0.3513], ["Ga", 0.7522, 0.503, 0.3487], ["Sb", 0.125, 0.125, 0.3059], ["Sb", 0.375, 0.375, 0.3059], ["Sb", 0.125, 0.625, 0.3059], ["Sb", 0.375, 0.875, 0.3059], ["Sb", 0.625, 0.125, 0.3059], ["Sb", 0.875, 0.375, 0.3059], ["Sb", 0.625, 0.625, 0.3059], ["Sb", 0.875, 0.875, 0.3059], ["Ga", 0.0, 0.0, 0.2622], ["Ga", 0.25, 0.25, 0.2622], ["Ga", 0.0, 0.5, 0.2622], ["Ga", 0.25, 0.75, 0.2622], ["Ga", 0.5, 0.0, 0.2622], ["Ga", 0.75, 0.25, 0.2622], ["Ga", 0.5, 0.5, 0.2622], ["Ga", 0.75, 0.75, 0.2622], ["Sb", 0.125, 0.375, 0.2185], ["Sb", 0.375, 0.125, 0.2185], ["Sb", 0.125, 0.875, 0.2185], ["Sb", 0.375, 0.625, 0.2185], ["Sb", 0.625, 0.375, 0.2185], ["Sb", 0.875, 0.125, 0.2185], ["Sb", 0.625, 0.875, 0.2185], ["Sb", 0.875, 0.625, 0.2185], ["Ga", 0.0, 0.25, 0.1748], ["Ga", 0.25, 0.0, 0.1748], ["Ga", 0.0, 0.75, 0.1748], ["Ga", 0.25, 0.5, 0.1748], ["Ga", 0.5, 0.25, 0.1748], ["Ga", 0.75, 0.0, 0.1748], ["Ga", 0.5, 0.75, 0.1748], ["Ga", 0.75, 0.5, 0.1748], ["Sb", 0.125, 0.125, 0.1311], ["Sb", 0.375, 0.375, 0.1311], ["Sb", 0.125, 0.625, 0.1311], ["Sb", 0.375, 0.875, 0.1311], ["Sb", 0.625, 0.125, 0.1311], ["Sb", 0.875, 0.375, 0.1311], ["Sb", 0.625, 0.625, 0.1311], ["Sb", 0.875, 0.875, 0.1311], ["Ga", 0.9998, 0.9988, 0.086], ["Ga", 0.2583, 0.2443, 0.0876], ["Ga", 0.0058, 0.4923, 0.0903], ["Ga", 0.2618, 0.7428, 0.0868], ["Ga", 0.5011, 0.9984, 0.0864], ["Ga", 0.7572, 0.2428, 0.0848], ["Ga", 0.4932, 0.5056, 0.0871], ["Ga", 0.753, 0.7526, 0.0875], ["Sb", 0.124, 0.3656, 0.0477], ["Sb", 0.3694, 0.1178, 0.041], ["Sb", 0.1596, 0.9002, 0.0495], ["Sb", 0.3743, 0.6196, 0.0387], ["Sb", 0.6229, 0.3785, 0.0456], ["Sb", 0.8763, 0.1161, 0.0387], ["Sb", 0.6171, 0.8637, 0.0456], ["Sb", 0.8987, 0.6293, 0.0491], ["Ga", 0.0372, 0.2218, 0.9991], ["Ga", 0.1826, 0.0742, 0.9909], ["Ga", 0.0511, 0.7505, 0.0149], ["Ga", 0.2071, 0.5066, 0.9985], ["Ga", 0.4698, 0.276, 0.0038], ["Ga", 0.727, 0.9896, 0.9986], ["Ga", 0.5373, 0.7061, 0.9915], ["Ga", 0.7336, 0.541, 0.015], ["O", 0.1487, 0.6535, 0.9861], ["Si", 0.4986, 0.8533, 0.9219], ["Si", 0.8721, 0.6027, 0.8367], ["O", 0.2756, 0.7985, 0.6838], ["O", 0.581, 0.1593, 0.6652], ["O", 0.4124, 0.3243, 0.8907], ["O", 0.6768, 0.8571, 0.5493], ["Si", 0.9463, 0.9297, 0.4952], ["O", 0.3041, 0.1521, 0.7875], ["Si", 0.9367, 0.4935, 0.5941], ["Si", 0.1744, 0.538, 0.6084], ["O", 0.4792, 0.5963, 0.9618], ["O", 0.001, 0.6039, 0.7197], ["O", 0.9665, 0.2716, 0.8365], ["O", 0.7909, 0.6423, 0.6957], ["Si", 0.191, 0.6927, 0.9427], ["Si", 0.3923, 0.7596, 0.7014], ["Si", 0.4484, 0.5472, 0.7978], ["O", 0.5513, 0.4736, 0.4813], ["O", 0.136, 0.1484, 0.8398], ["O", 0.9502, 0.0739, 0.8705], ["O", 0.0666, 0.4699, 0.5953], ["O", 0.6383, 0.3978, 0.5458], ["O", 0.8501, 0.9074, 0.7902], ["O", 0.019, 0.8812, 0.8471], ["O", 0.0329, 0.398, 0.892], ["O", 0.281, 0.9833, 0.7203], ["O", 0.6624, 0.2825, 0.4837], ["Si", 0.9379, 0.3791, 0.8605], ["O", 0.8904, 0.997, 0.6606], ["O", 0.9648, 0.7492, 0.6658], ["O", 0.506, 0.9651, 0.637], ["Si", 0.4618, 0.5208, 0.711], ["O", 0.2927, 0.624, 0.9262], ["O", 0.9574, 0.5412, 0.4782], ["Si", 0.2207, 0.9203, 0.6849], ["O", 0.4945, 0.7967, 0.5217], ["Si", 0.6518, 0.4037, 0.5004], ["Si", 0.0675, 0.2692, 0.6719], ["O", 0.6411, 0.0885, 0.4401], ["O", 0.9105, 0.6948, 0.8056], ["O", 0.4877, 0.0158, 0.7099], ["O", 0.4705, 0.4969, 0.756], ["O", 0.3576, 0.0757, 0.8455], ["Si", 0.7117, 0.2901, 0.8743], ["O", 0.8217, 0.358, 0.8818], ["O", 0.9096, 0.6377, 0.8787], ["Si", 0.7847, 0.9722, 0.6343], ["O", 0.3246, 0.948, 0.5274], ["Si", 0.9022, 0.8543, 0.9539], ["O", 0.5586, 0.2899, 0.9549], ["O", 0.6438, 0.7963, 0.8421], ["Si", 0.8492, 0.3592, 0.6612], ["O", 0.1758, 0.1167, 0.6087], ["O", 0.7492, 0.0915, 0.7777], ["Si", 0.2621, 0.921, 0.9227], ["O", 0.9173, 0.0257, 0.7309], ["O", 0.6786, 0.7356, 0.4864], ["Si", 0.0726, 0.3226, 0.5149], ["Si", 0.601, 0.6245, 0.5998], ["Si", 0.8682, 0.03, 0.7734], ["O", 0.0695, 0.2452, 0.5527], ["O", 0.1901, 0.5133, 0.7105], ["O", 0.3833, 0.426, 0.6925], ["O", 0.6985, 0.198, 0.9076], ["O", 0.5038, 0.7916, 0.679], ["O", 0.4636, 0.3066, 0.5739], ["O", 0.6482, 0.0987, 0.975], ["Si", 0.4864, 0.4183, 0.8698], ["O", 0.8867, 0.7241, 0.945], ["O", 0.6027, 0.9107, 0.9013], ["O", 0.6947, 0.6003, 0.6316], ["O", 0.7655, 0.4669, 0.4911], ["O", 0.2187, 0.0285, 0.9439], ["O", 0.3492, 0.8116, 0.467], ["O", 0.8712, 0.4032, 0.6182], ["O", 0.7395, 0.6013, 0.8346], ["O", 0.2475, 0.4695, 0.6379], ["O", 0.1912, 0.7045, 0.7488], ["Si", 0.9591, 0.6391, 0.9209], ["O", 0.0851, 0.6802, 0.9159], ["O", 0.5242, 0.8355, 0.9663], ["Si", 0.912, 0.691, 0.7033], ["O", 0.9614, 0.093, 0.7973], ["O", 0.4888, 0.1397, 0.9212], ["O", 0.9695, 0.9101, 0.9189], ["O", 0.2234, 0.6171, 0.491], ["O", 0.1849, 0.3156, 0.6868], ["O", 0.1945, 0.9628, 0.8119], ["O", 0.2564, 0.077, 0.469], ["Si", 0.3429, 0.0603, 0.5022], ["Si", 0.0035, 0.1465, 0.8365], ["O", 0.3916, 0.6305, 0.7053], ["Si", 0.6818, 0.1979, 0.6386], ["O", 0.9926, 0.3092, 0.96], ["O", 0.3594, 0.2859, 0.9655], ["O", 0.0715, 0.281, 0.626], ["O", 0.7664, 0.4427, 0.681], ["O", 0.1275, 0.4425, 0.521], ["Si", 0.4215, 0.1024, 0.8048], ["Si", 0.487, 0.067, 0.6674], ["O", 0.4632, 0.5292, 0.8918], ["O", 0.4531, 0.442, 0.8261], ["O", 0.9233, 0.6135, 0.6127], ["O", 0.8514, 0.9633, 0.5248], ["Si", 0.3694, 0.2196, 0.5663], ["O", 0.4355, 0.9911, 0.7808], ["O", 0.1373, 0.2666, 0.4811], ["O", 0.1275, 0.5563, 0.7841], ["O", 0.0073, 0.0266, 0.4735], ["O", 0.0422, 0.1452, 0.6849], ["O", 0.4687, 0.7356, 0.9027], ["O", 0.8898, 0.496, 0.5513], ["Si", 0.6206, 0.7551, 0.5271], ["O", 0.7199, 0.7359, 0.777], ["O", 0.9803, 0.8603, 0.9905], ["Si", 0.9354, 0.9427, 0.8763], ["O", 0.7879, 0.2426, 0.6612], ["O", 0.4552, 0.9938, 0.4821], ["O", 0.0352, 0.8515, 0.5167], ["O", 0.8974, 0.7821, 0.7357], ["O", 0.5546, 0.747, 0.6121], ["Si", 0.8889, 0.4629, 0.5069], ["O", 0.0893, 0.9395, 0.6899], ["O", 0.6517, 0.0143, 0.839], ["Si", 0.706, 0.5581, 0.6756], ["Si", 0.2388, 0.0851, 0.8222], ["Si", 0.2933, 0.0741, 0.6244], ["O", 0.7202, 0.2232, 0.8347], ["O", 0.6107, 0.375, 0.8733], ["O", 0.3698, 0.1252, 0.6584], ["Si", 0.5697, 0.3791, 0.5843], ["Si", 0.2527, 0.4303, 0.6823], ["O", 0.5395, 0.5028, 0.5998], ["O", 0.5838, 0.5402, 0.6934], ["O", 0.5437, 0.6341, 0.807], ["Si", 0.0132, 0.7031, 0.6263], ["O", 0.8686, 0.7596, 0.5461], ["Si", 0.4371, 0.2612, 0.9297], ["O", 0.7896, 0.9164, 0.9599], ["O", 0.2342, 0.5685, 0.568], ["O", 0.6407, 0.3001, 0.6124], ["Si", 0.805, 0.8743, 0.5552], ["Si", 0.1415, 0.2344, 0.5911], ["O", 0.3918, 0.9286, 0.917], ["Si", 0.6788, 0.9066, 0.8638], ["Si", 0.4014, 0.9565, 0.7385], ["Si", 0.6659, 0.1209, 0.8128], ["O", 0.9639, 0.3455, 0.6841], ["O", 0.4097, 0.8247, 0.7411], ["O", 0.3709, 0.1759, 0.5219], ["O", 0.3332, 0.612, 0.8014], ["O", 0.2292, 0.8166, 0.9494], ["O", 0.9215, 0.4809, 0.8311], ["O", 0.8846, 0.8689, 0.4574], ["O", 0.2571, 0.9589, 0.6421], ["O", 0.2593, 0.2853, 0.5782], ["O", 0.1802, 0.7495, 0.8247], ["Si", 0.0386, 0.4161, 0.9383], ["O", 0.6936, 0.8853, 0.6512], ["O", 0.9566, 0.5232, 0.9436], ["Si", 0.9859, 0.0257, 0.6914], ["O", 0.6271, 0.6476, 0.5546], ["O", 0.7261, 0.0846, 0.6198], ["O", 0.0585, 0.6462, 0.5375], ["O", 0.6771, 0.6597, 0.9962], ["Si", 0.2125, 0.6598, 0.7929], ["O", 0.8335, 0.914, 0.597], ["O", 0.9448, 0.3423, 0.5032], ["Si", 0.1631, 0.5682, 0.528], ["Si", 0.5664, 0.8467, 0.6437], ["Si", 0.8452, 0.7803, 0.7777], ["Si", 0.6585, 0.6911, 0.8153], ["Si", 0.1501, 0.8695, 0.8414], ["Si", 0.1214, 0.5916, 0.7382], ["Si", 0.4069, 0.8722, 0.5012], ["Si", 0.0019, 0.7596, 0.5482], ["O", 0.8093, 0.9054, 0.8712], ["O", 0.159, 0.4492, 0.9533], ["O", 0.3739, 0.1028, 0.5884], ["O", 0.2069, 0.8956, 0.8817], ["O", 0.0312, 0.7912, 0.5922], ["O", 0.1306, 0.6441, 0.6316], ["Si", 0.4261, 0.6221, 0.9212], ["O", 0.5397, 0.1611, 0.8037], ["Si", 0.6101, 0.1675, 0.9397]]}, "structure_after_r2scan": {"lattice_angstrom": [[12.272, 0.0, 0.0], [0.0, 12.272, 0.0], [0.0, 0.0, 35.109]], "sites_fractional": [["Ga", 0.9861, 0.9781, 0.4242], ["Ga", 0.2259, 0.2023, 0.4438], ["Ga", 0.9929, 0.5077, 0.4266], ["Ga", 0.2578, 0.7049, 0.4505], ["Ga", 0.5197, 0.02, 0.4296], ["Ga", 0.7067, 0.2136, 0.4385], ["Ga", 0.5179, 0.4838, 0.4313], ["Ga", 0.7684, 0.7766, 0.4438], ["Sb", 0.1221, 0.3606, 0.3958], ["Sb", 0.3728, 0.1322, 0.3921], ["Sb", 0.1376, 0.8517, 0.3974], ["Sb", 0.3718, 0.6063, 0.3965], ["Sb", 0.6365, 0.3632, 0.388], ["Sb", 0.8669, 0.1273, 0.3931], ["Sb", 0.624, 0.8654, 0.3944], ["Sb", 0.8657, 0.6406, 0.3918], ["Ga", 0.9949, 0.247, 0.3492], ["Ga", 0.2476, 0.9941, 0.3515], ["Ga", 0.0042, 0.7539, 0.349], ["Ga", 0.2427, 0.4892, 0.3502], ["Ga", 0.4976, 0.2503, 0.3472], ["Ga", 0.745, 0.9963, 0.3504], ["Ga", 0.4965, 0.7431, 0.3514], ["Ga", 0.7531, 0.5038, 0.3481], ["Sb", 0.125, 0.125, 0.3059], ["Sb", 0.375, 0.375, 0.3059], ["Sb", 0.125, 0.625, 0.3059], ["Sb", 0.375, 0.875, 0.3059], ["Sb", 0.625, 0.125, 0.3059], ["Sb", 0.875, 0.375, 0.3059], ["Sb", 0.625, 0.625, 0.3059], ["Sb", 0.875, 0.875, 0.3059], ["Ga", 0.0, 0.0, 0.2622], ["Ga", 0.25, 0.25, 0.2622], ["Ga", 0.0, 0.5, 0.2622], ["Ga", 0.25, 0.75, 0.2622], ["Ga", 0.5, 0.0, 0.2622], ["Ga", 0.75, 0.25, 0.2622], ["Ga", 0.5, 0.5, 0.2622], ["Ga", 0.75, 0.75, 0.2622], ["Sb", 0.125, 0.375, 0.2185], ["Sb", 0.375, 0.125, 0.2185], ["Sb", 0.125, 0.875, 0.2185], ["Sb", 0.375, 0.625, 0.2185], ["Sb", 0.625, 0.375, 0.2185], ["Sb", 0.875, 0.125, 0.2185], ["Sb", 0.625, 0.875, 0.2185], ["Sb", 0.875, 0.625, 0.2185], ["Ga", 0.0, 0.25, 0.1748], ["Ga", 0.25, 0.0, 0.1748], ["Ga", 0.0, 0.75, 0.1748], ["Ga", 0.25, 0.5, 0.1748], ["Ga", 0.5, 0.25, 0.1748], ["Ga", 0.75, 0.0, 0.1748], ["Ga", 0.5, 0.75, 0.1748], ["Ga", 0.75, 0.5, 0.1748], ["Sb", 0.125, 0.125, 0.1311], ["Sb", 0.375, 0.375, 0.1311], ["Sb", 0.125, 0.625, 0.1311], ["Sb", 0.375, 0.875, 0.1311], ["Sb", 0.625, 0.125, 0.1311], ["Sb", 0.875, 0.375, 0.1311], ["Sb", 0.625, 0.625, 0.1311], ["Sb", 0.875, 0.875, 0.1311], ["Ga", 0.9963, 0.003, 0.0855], ["Ga", 0.2591, 0.2434, 0.0867], ["Ga", 0.0019, 0.494, 0.0888], ["Ga", 0.2498, 0.754, 0.0881], ["Ga", 0.4937, 0.9979, 0.0844], ["Ga", 0.7493, 0.2539, 0.0847], ["Ga", 0.4871, 0.5104, 0.0874], ["Ga", 0.7628, 0.7456, 0.0906], ["Sb", 0.1222, 0.367, 0.0464], ["Sb", 0.3639, 0.1159, 0.0368], ["Sb", 0.1583, 0.9115, 0.0471], ["Sb", 0.3513, 0.6207, 0.0408], ["Sb", 0.6166, 0.3959, 0.0423], ["Sb", 0.8672, 0.126, 0.0385], ["Sb", 0.6464, 0.8702, 0.045], ["Sb", 0.8975, 0.6346, 0.0448], ["Ga", 0.0217, 0.2337, 0.9984], ["Ga", 0.1624, 0.0817, 0.9874], ["Ga", 0.046, 0.766, 0.0126], ["Ga", 0.1891, 0.5106, 0.9957], ["Ga", 0.4617, 0.2873, 0.0056], ["Ga", 0.7269, 0.0126, 0.9939], ["Ga", 0.484, 0.7208, 0.9936], ["Ga", 0.7044, 0.5847, 0.0203], ["O", 0.1385, 0.6617, 0.9836], ["Si", 0.482, 0.8698, 0.9233], ["Si", 0.8553, 0.6115, 0.8356], ["O", 0.2585, 0.7933, 0.6781], ["O", 0.5664, 0.1543, 0.6619], ["O", 0.3925, 0.3504, 0.8936], ["O", 0.6728, 0.8571, 0.5435], ["Si", 0.9477, 0.9319, 0.4944], ["O", 0.2881, 0.1518, 0.7809], ["Si", 0.9279, 0.4844, 0.5898], ["Si", 0.161, 0.5357, 0.609], ["O", 0.4856, 0.6092, 0.9591], ["O", 0.9804, 0.6025, 0.7189], ["O", 0.9499, 0.2816, 0.8327], ["O", 0.7682, 0.634, 0.6968], ["Si", 0.183, 0.6978, 0.9404], ["Si", 0.3753, 0.7544, 0.6956], ["Si", 0.4299, 0.5595, 0.7965], ["O", 0.554, 0.4685, 0.4801], ["O", 0.1209, 0.1596, 0.8343], ["O", 0.9357, 0.0857, 0.8666], ["O", 0.0578, 0.4644, 0.5939], ["O", 0.6441, 0.3945, 0.5436], ["O", 0.8408, 0.9122, 0.7881], ["O", 0.0024, 0.8901, 0.8455], ["O", 0.0087, 0.401, 0.8911], ["O", 0.2638, 0.9766, 0.7153], ["O", 0.658, 0.2731, 0.4822], ["Si", 0.9169, 0.3844, 0.8584], ["O", 0.872, 0.9936, 0.6581], ["O", 0.9366, 0.7395, 0.6633], ["O", 0.4903, 0.9616, 0.6329], ["Si", 0.445, 0.5183, 0.7093], ["O", 0.2893, 0.6282, 0.9275], ["O", 0.956, 0.5451, 0.4745], ["Si", 0.2042, 0.9154, 0.6794], ["O", 0.4962, 0.7862, 0.5163], ["Si", 0.6543, 0.396, 0.4978], ["Si", 0.0564, 0.2641, 0.6685], ["O", 0.649, 0.0809, 0.4381], ["O", 0.8929, 0.6997, 0.8033], ["O", 0.4713, 0.0101, 0.706], ["O", 0.4557, 0.5101, 0.7549], ["O", 0.3402, 0.0806, 0.8399], ["Si", 0.6892, 0.2921, 0.87], ["O", 0.7995, 0.3588, 0.8782], ["O", 0.8973, 0.6513, 0.8767], ["Si", 0.769, 0.9684, 0.6307], ["O", 0.3267, 0.9387, 0.524], ["Si", 0.8956, 0.8683, 0.9516], ["O", 0.547, 0.3037, 0.9541], ["O", 0.6274, 0.8021, 0.8452], ["Si", 0.8361, 0.3532, 0.6563], ["O", 0.1692, 0.1103, 0.6008], ["O", 0.7337, 0.0906, 0.7745], ["Si", 0.2459, 0.9305, 0.9194], ["O", 0.9055, 0.0249, 0.7278], ["O", 0.6852, 0.7262, 0.4831], ["Si", 0.0835, 0.3277, 0.5112], ["Si", 0.593, 0.6227, 0.5959], ["Si", 0.8549, 0.0333, 0.77], ["O", 0.0655, 0.2523, 0.5491], ["O", 0.1702, 0.509, 0.7107], ["O", 0.365, 0.4196, 0.6946], ["O", 0.6726, 0.2019, 0.9038], ["O", 0.4868, 0.7861, 0.6733], ["O", 0.4608, 0.3048, 0.5666], ["O", 0.6283, 0.1057, 0.9718], ["Si", 0.4691, 0.4319, 0.8681], ["O", 0.8817, 0.7381, 0.9429], ["O", 0.5886, 0.925, 0.903], ["O", 0.679, 0.6011, 0.6306], ["O", 0.7699, 0.4519, 0.4858], ["O", 0.1947, 0.0351, 0.9402], ["O", 0.3538, 0.8115, 0.4615], ["O", 0.8597, 0.3934, 0.613], ["O", 0.7227, 0.6106, 0.8347], ["O", 0.2337, 0.4671, 0.6388], ["O", 0.1708, 0.7065, 0.7451], ["Si", 0.9499, 0.6501, 0.9183], ["O", 0.0783, 0.6842, 0.9128], ["O", 0.4997, 0.8509, 0.9688], ["Si", 0.8887, 0.6862, 0.7022], ["O", 0.945, 0.1025, 0.7931], ["O", 0.4612, 0.1597, 0.922], ["O", 0.9594, 0.9273, 0.9167], ["O", 0.2281, 0.6294, 0.4938], ["O", 0.1692, 0.3109, 0.6868], ["O", 0.1736, 0.9706, 0.808], ["O", 0.2533, 0.068, 0.4661], ["Si", 0.3415, 0.0514, 0.4987], ["Si", 0.9879, 0.1571, 0.832], ["O", 0.3746, 0.6251, 0.6989], ["Si", 0.6673, 0.1933, 0.6353], ["O", 0.97, 0.3237, 0.9611], ["O", 0.3487, 0.312, 0.9691], ["O", 0.072, 0.2748, 0.623], ["O", 0.7541, 0.4384, 0.6756], ["O", 0.1293, 0.45, 0.5193], ["Si", 0.4036, 0.0994, 0.7986], ["Si", 0.4718, 0.0626, 0.6637], ["O", 0.4637, 0.548, 0.8888], ["O", 0.428, 0.4547, 0.8252], ["O", 0.9075, 0.6045, 0.6078], ["O", 0.8502, 0.9669, 0.5229], ["Si", 0.3667, 0.2157, 0.5618], ["O", 0.4138, 0.9845, 0.7764], ["O", 0.169, 0.273, 0.4831], ["O", 0.1096, 0.5623, 0.7831], ["O", 0.0092, 0.0286, 0.473], ["O", 0.0284, 0.1398, 0.6804], ["O", 0.4539, 0.7528, 0.9036], ["O", 0.8906, 0.482, 0.5461], ["Si", 0.6233, 0.7494, 0.5227], ["O", 0.6995, 0.7489, 0.7782], ["O", 0.9731, 0.8754, 0.9883], ["Si", 0.9205, 0.9554, 0.874], ["O", 0.7736, 0.2371, 0.658], ["O", 0.4573, 0.99, 0.4795], ["O", 0.0346, 0.8558, 0.5179], ["O", 0.8734, 0.7814, 0.7332], ["O", 0.5422, 0.7447, 0.6066], ["Si", 0.8937, 0.4568, 0.5011], ["O", 0.0725, 0.934, 0.6846], ["O", 0.6327, 0.0174, 0.8369], ["Si", 0.6886, 0.5517, 0.6735], ["Si", 0.2214, 0.0924, 0.8167], ["Si", 0.2838, 0.0694, 0.6192], ["O", 0.6981, 0.2249, 0.8306], ["O", 0.589, 0.3777, 0.8685], ["O", 0.3543, 0.1208, 0.6549], ["Si", 0.5652, 0.3766, 0.5795], ["Si", 0.2356, 0.4262, 0.683], ["O", 0.5327, 0.5005, 0.5944], ["O", 0.5671, 0.5287, 0.691], ["O", 0.5255, 0.6445, 0.8077], ["Si", 0.9924, 0.6947, 0.6247], ["O", 0.8638, 0.7613, 0.5426], ["Si", 0.4205, 0.2848, 0.932], ["O", 0.7797, 0.925, 0.9576], ["O", 0.225, 0.5726, 0.5702], ["O", 0.6274, 0.2965, 0.6097], ["Si", 0.7997, 0.8758, 0.5514], ["Si", 0.1383, 0.2324, 0.5866], ["O", 0.3761, 0.945, 0.9162], ["Si", 0.6622, 0.916, 0.8645], ["Si", 0.3835, 0.9497, 0.7338], ["Si", 0.648, 0.1201, 0.8087], ["O", 0.9514, 0.3406, 0.6787], ["O", 0.393, 0.818, 0.7356], ["O", 0.3691, 0.1674, 0.5183], ["O", 0.3151, 0.6245, 0.7985], ["O", 0.2188, 0.823, 0.9455], ["O", 0.9021, 0.4891, 0.8305], ["O", 0.8902, 0.8673, 0.4567], ["O", 0.2434, 0.9554, 0.6371], ["O", 0.2576, 0.2822, 0.5748], ["O", 0.1601, 0.7585, 0.8211], ["Si", 0.0174, 0.4252, 0.9369], ["O", 0.6777, 0.8816, 0.6473], ["O", 0.9407, 0.5358, 0.9413], ["Si", 0.9706, 0.0218, 0.6876], ["O", 0.631, 0.6457, 0.552], ["O", 0.7102, 0.0804, 0.6159], ["O", 0.0527, 0.6475, 0.5365], ["O", 0.6226, 0.7142, 0.0174], ["Si", 0.1931, 0.6676, 0.7899], ["O", 0.8217, 0.911, 0.5942], ["O", 0.9602, 0.3424, 0.4939], ["Si", 0.1619, 0.5748, 0.5285], ["Si", 0.5512, 0.843, 0.6388], ["Si", 0.827, 0.7857, 0.776], ["Si", 0.6405, 0.7009, 0.8163], ["Si", 0.1328, 0.8784, 0.8383], ["Si", 0.1017, 0.5916, 0.7368], ["Si", 0.4104, 0.8666, 0.4971], ["Si", 0.9965, 0.7607, 0.5473], ["O", 0.7935, 0.9186, 0.8709], ["O", 0.1398, 0.4569, 0.9503], ["O", 0.3712, 0.101, 0.5854], ["O", 0.1953, 0.9035, 0.8778], ["O", 0.0177, 0.7862, 0.5923], ["O", 0.1087, 0.6364, 0.633], ["Si", 0.4225, 0.6338, 0.9199], ["O", 0.5228, 0.1554, 0.7967], ["Si", 0.5875, 0.1791, 0.9377]]}, "definitions": "The barrier for holes is the channel's valence edge less the insulator's, and that for electrons is the insulator's conduction edge less the channel's. By our own rule, the glass's valence edge passes over one filled level for every 20 anions, which in oxides usually puts it 0.2 to 0.7 eV under the highest, and with nitrogen can put it further. Its conduction edge passes over up to as many empty levels that are spread over fewer than ten atoms.", "run_times": ["r²SCAN and HSE06 on the channel's crystal in our DFT code (8 atoms): 64 s on 16 vCPUs (AMD EPYC).", "melt, quench and vibrations of the glass with PET-MAD, 6 runs (117 atoms): 2,438 to 2,602 s each on 4 vCPUs (AMD EPYC).", "r²SCAN relaxation of the glass in our DFT code, 6 runs (117 atoms): 114 to 294 s each on 16 vCPUs (AMD EPYC, Intel Xeon).", "levels of the glass in our DFT code, once with HSE06 and twice with dielectric-dependent PBE0, 6 runs (117 atoms): 205 to 374 s each on 16 vCPUs (AMD EPYC, Intel Xeon).", "melt and quench of the insulator on the channel with PET-MAD, 10 runs (274 atoms): 615 to 1,414 s each on 16 vCPUs (AMD EPYC, Intel Xeon).", "r²SCAN relaxation of the stack in our DFT code, 10 runs (274 atoms): 260 to 654 s each on 16 vCPUs (AMD EPYC, Intel Xeon)."]}